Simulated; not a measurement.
{"formula": "Mg3Al2Si3O12", "space_group": "Ia-3d", "property": "the gap in a hybrid made for molecules, with unscreened exchange at long range", "method": {"name": "a long-range corrected hybrid, starting from the crystal as relaxed in r²SCAN", "program": "dft", "settings": {"hybrid": "LC-wPBE"}, "run_in": "LC-ωPBE", "as_run": ["The DFT code calculated the crystal as relaxed in r²SCAN, with no atom moved, in LC-ωPBE, which has no exact exchange at short range and 100% at long range, on PBE."], "in_general": "CAM-B3LYP (Yanai et al., 2004) and LC-ωPBE (Vydrov and Scuseria, 2006) lack a crystal's screening. Spin–orbit coupling and zero-point motion are left out. Allowing for those, in our tests CAM-B3LYP's gaps were 1 to 3 eV too wide in semiconductors and main-group oxides, and LC-ωPBE's 4 to 5, reaching 5 and 7 with partly filled d shells. CAM-B3LYP was within about 1 eV in alkali halides and alkaline-earth fluorides. The DFT code gives the levels and the moments. Our own scripts find the band edges, taking levels between the k-mesh's points from a like hybrid of shorter range."}, "notes": ["The DFT code calculated the crystal as relaxed in r²SCAN, with no atom moved, in LC-ωPBE, which has no exact exchange at short range and 100% at long range, on PBE."], "structure": {"cell": {"a": 11.449}, "sites": [["Mg", "24c", 0.125, 0, 0.25], ["Al", "16a", 0, 0, 0], ["Si", "24d", 0.375, 0, 0.25], ["O", "96h", 0.033, 0.5506, 0.3467]], "relaxed_in": "r²SCAN", "starting_structure": "a measured one from the Crystallography Open Database"}, "values": {"band_gap_by_LC-ωPBE_in_eV": 12.82}, "notes_on_the_results": {"notes": ["Band gap (LC-ωPBE): 12.82 eV, indirect, from H to Γ. The least direct gap is 12.86 eV, at Γ. r²SCAN's own gap is 6.04 eV, and its least direct gap is 6.09 eV."]}, "run_times": {"this_calculation": ["LC-ωPBE single point (80 atoms, 2×2×2 k-mesh): 1.9 min on 16 vCPUs (AMD EPYC).", "The DFT code, double-range-separated hybrid single point with band energies (80 atoms, 2×2×2 k-mesh, bands at 1 k-point): 4.4 min on 32 vCPUs (AMD EPYC).", "Together these used 2.9 vCPU-hours."]}}